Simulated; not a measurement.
{"reaction": "TiCp2F2 → TiCp2F + F", "what": "Loss of F from bis(cyclopentadienyl)difluorotitanium as a radical, in the gas", "ligands": {"Cp": "cyclopentadienyl"}, "about": "Each species is calculated as one uncharged molecule in vacuum, in its lowest form found, whatever its form in a real solid, liquid or vapour. Molecules are chosen to fill series, and some have never been made.", "series": ["Loss of F from MCp2F2 as a radical, in the gas", "Loss of X from TiCp2X2 as a radical, in the gas", "Loss of F from TiF2Z2 as a radical, in the gas", "Loss of F from TiFₙCp₄₋ₙ as a radical, in the gas"], "method": {"program": "The DFT code, in Gaussian basis sets, with all electrons and scalar relativity (X2C).", "structures": "Shapes, conformers and spins were searched with the learned potential OrbMol-v2. The lowest few of each spin were then relaxed in PBE0-D3(BJ), which also gave the harmonic vibrations. That used x2c-TZVPPall on C and H, and the energies' basis on other atoms.", "energies": "Single points on those structures, each with a search for lower electronic states, in x2c-TZVPPall (quadruple zeta from K on) with added diffuse functions, and with no counterpoise correction. Open shells are unrestricted, and so is a singlet where that lowers it. Each species has the spin that is lowest in ωB97M-V, which is the main method. ωB97M(2) is a double hybrid. Its second-order term can fail badly for a partly filled d shell, above all in the first row.", "CCSD(T)": "On restricted Hartree–Fock orbitals, in x2c-TZVPPall, plus MP2's change on going to x2c-QZVPPall with added diffuse functions. Hf to Hg instead have cc-pwCVTZ-PP and cc-pwCVQZ-PP, with core potentials. The valence is correlated, with any shells just under it, and the rest is frozen. It isn't extrapolated to a complete basis.", "thermal_terms": "An ideal gas at 1 bar, of rigid rotors with PBE0-D3(BJ)'s unscaled harmonic vibrations. The entropy of modes under about 100 cm⁻¹ is damped by Grimme's formula. Only one conformer counts, so entropies and free energies of floppy molecules are rough. All the methods share these terms, and the spin–orbit shift.", "charges_and_bond_orders": "Intrinsic charges and spin populations come from the DFT code's own form of intrinsic atomic orbitals, and bond orders are Wiberg–Mayer indices in similar orbitals.", "spin_orbit_coupling": "Only degenerate radicals' first-order lowering is counted, from their PBE0 orbitals, or for a free atom from the DFT code's built-in PBE atom."}, "check_against_measurements": "On 30 measured transition metals' bond enthalpies (nearly all to F, Cl or methyl, and none of them to Zr or Hf), ωB97M-V is off by a mean of 18 kJ/mol (4.8%), and passes the marks that were set beforehand. Its changes between like molecules are 23% off, and 47 of the 49 clear ones have the right sign. The other methods' mean errors are PBE0-D3(BJ) 3.7%, r²SCAN-D4 6.2%, ωB97M(2) 5.3%, CCSD(T) 3.8% on 25. CCSD(T)'s leaves out 1 case with a free Cu atom or opposed spins, withheld by a rule made after this check showed that such values can be far off.", "check_of_the_search": "Of 139 random reactions that were searched again, with 2.5 times the effort and other random starts, 0 of 263 species and 2 of 32 saddles came out over 4 kJ/mol lower. The largest fall in a barrier was 41 kJ/mol (13%). The reaction enthalpies moved by a mean of 0.1 kJ/mol (0.04%). That leaves out 1 whose repeat hadn't ended.", "products_less_reactants": {"enthalpy_at_298_K_kJ_per_mol": {"ωB97M-V": 439.7, "PBE0-D3(BJ)": 440.2, "r²SCAN-D4": 482.3, "ωB97M(2)": 462.8, "CCSD(T)": 464.2}, "agreement": "The 5 values agree on its sign. They span 43 kJ/mol, or 10% of ωB97M-V's.", "its_parts_kJ_per_mol": {"ωB97M-V electronic energy": 446.7, "spin–orbit shift": -1.7, "PBE0-D3(BJ) zero-point energy": -9.1, "heating to 298 K": 3.8}, "PBE0-D3(BJ)_entropy_at_298_K_J_per_mol_K": 154, "ωB97M-V_Gibbs_energy_at_1_bar_kJ_per_mol": {"298 K": 394, "500 K": 363, "700 K": 332}, "D3(BJ)_dispersion's_part_of_PBE0's_value_kJ_per_mol": 5.9}, "the_broken_bond_in_PBE0-D3(BJ)": {"ligand": "F", "distances_Å": {"Ti–F": 1.818}, "bond_order": 0.75, "relaxed_force_constant_N_per_m": 302, "ligand's_intrinsic_charge_e": -0.52, "ligand's_Bader_charge_e": -0.69, "electronic_energy_to_part_the_unrelaxed_fragments_kJ_per_mol": 501, "their_relaxation_afterwards_kJ_per_mol": {"the rest": -53, "the ligand": 0}}, "ceilings_on_the_rate": {"method": "A rough ceiling, as no path was searched: the equilibrium constant, times the rate at which the two products would rejoin if every collision of hard spheres 5 Å across did so, and at most kT/h. A barrier to rejoining, a change of spin or the need to line up makes the real rate lower, perhaps by powers of ten. It's the forward rate alone, in the high-pressure limit, so a small molecule at a reactor's pressure can be far slower, and a surface far faster. The rates aren't checked against measurements, and an error of 10 kJ/mol changes one 8-fold at 300 °C. The methods share their entropies, whose error can be tenfold too, and isn't in the spread.", "200 °C": {"log10_of_the_rate_per_s": {"ωB97M-V": -30.6, "PBE0-D3(BJ)": -30.6, "r²SCAN-D4": -35.3, "ωB97M(2)": -33.1, "CCSD(T)": -33.3}, "spread_across_methods_in_powers_of_ten": 4.7, "in_ωB97M-V": {"set_by": "the products' parting", "ΔH_kJ_per_mol": 440, "log10_of_the_prefactor_of_exp(−ΔH/RT)_per_s": 18.0}}, "300 °C": {"log10_of_the_rate_per_s": {"ωB97M-V": -22.1, "PBE0-D3(BJ)": -22.2, "r²SCAN-D4": -26.0, "ωB97M(2)": -24.2, "CCSD(T)": -24.4}, "spread_across_methods_in_powers_of_ten": 3.9, "in_ωB97M-V": {"set_by": "the products' parting", "ΔH_kJ_per_mol": 440, "log10_of_the_prefactor_of_exp(−ΔH/RT)_per_s": 18.0}}, "400 °C": {"log10_of_the_rate_per_s": {"ωB97M-V": -16.2, "PBE0-D3(BJ)": -16.3, "r²SCAN-D4": -19.5, "ωB97M(2)": -18.0, "CCSD(T)": -18.1}, "spread_across_methods_in_powers_of_ten": 3.3, "in_ωB97M-V": {"set_by": "the products' parting", "ΔH_kJ_per_mol": 440, "log10_of_the_prefactor_of_exp(−ΔH/RT)_per_s": 18.0}}}, "species": [{"species": "TiCp2F2", "name": "bis(cyclopentadienyl)difluorotitanium", "formula": "C10H10F2Ti", "spin": "singlet", "starts_relaxed": {"by the learned potential": 32, "by DFT, until clearly higher": 1}, "in_PBE0-D3(BJ)": {"bonds_to_the_centre": [{"ligand": "Cp", "count": 2, "binds": "by 5 of its 5 possible donor atoms", "distances_Å": {"Ti–C": [2.379, 2.388, 2.394, 2.407, 2.415]}, "sum_of_those_bonds'_orders": 1.26, "ligand's_intrinsic_charge_e": -0.22}, {"ligand": "F", "count": 2, "distances_Å": {"Ti–F": 1.818}, "bond_order": 0.75, "relaxed_force_constant_N_per_m": 302, "ligand's_intrinsic_charge_e": -0.52}], "angles_degrees": {"Cp–Ti–Cp": [132], "Cp–Ti–F": [105, 106], "F–Ti–F": [99]}, "centre's_charge_e": {"intrinsic": 1.49, "Bader": 2.1}, "dipole_moment_D": 3.23, "highest_filled_level_eV": -6.72, "orbital_gap_eV": 5.15, "zero_point_energy_kJ_per_mol": 459.5, "entropy_at_298_K_J_per_mol_K": 439, "strongest_harmonic_infrared_bands_[cm⁻¹,km/mol]": [[424, 83], [594, 47], [634, 116], [646, 54], [832, 278]], "atoms_Å": "Ti 0.000 0.000 0.000; C -2.085 0.455 -1.084; C -2.092 -0.899 -0.720; C -1.070 -1.553 -1.450; C -0.469 -0.600 -2.292; C -1.076 0.640 -2.055; H -2.700 1.232 -0.658; H -2.751 -1.359 -0.001; H -0.808 -2.598 -1.386; H 0.386 -0.772 -2.926; H -0.776 1.585 -2.479; C 1.042 -1.582 1.469; C 1.301 -0.299 2.000; C 0.078 0.261 2.397; C -0.946 -0.650 2.082; C -0.340 -1.805 1.524; H 1.775 -2.243 1.034; H 2.261 0.190 2.026; H -0.064 1.260 2.774; H -2.001 -0.501 2.251; H -0.853 -2.693 1.192; F 1.645 -0.118 -0.765; F -0.063 1.801 0.240"}}, {"species": "TiCp2F", "name": "bis(cyclopentadienyl)fluorotitanium", "formula": "C10H10FTi", "spin": "doublet", "⟨S²⟩_in_ωB97M-V": 0.753, "starts_relaxed": {"by the learned potential": 32, "by DFT, until clearly higher": 1}, "in_PBE0-D3(BJ)": {"bonds_to_the_centre": [{"ligand": "Cp", "count": 2, "binds": "by 5 of its 5 possible donor atoms", "distances_Å": {"Ti–C": [2.36, 2.362, 2.365, 2.381, 2.382]}, "sum_of_those_bonds'_orders": 1.18, "ligand's_intrinsic_charge_e": -0.36}, {"ligand": "F", "count": 1, "distances_Å": {"Ti–F": 1.825}, "bond_order": 0.74, "relaxed_force_constant_N_per_m": 308, "ligand's_intrinsic_charge_e": -0.55}], "angles_degrees": {"Cp–Ti–Cp": [137], "Cp–Ti–F": [111, 112]}, "centre's_charge_e": {"intrinsic": 1.28, "Bader": 1.75}, "centre's_intrinsic_spin_population": 1.02, "dipole_moment_D": 2.17, "highest_filled_level_eV": -5.55, "orbital_gap_eV": 4.32, "zero_point_energy_kJ_per_mol": 450.4, "entropy_at_298_K_J_per_mol_K": 434, "strongest_harmonic_infrared_bands_[cm⁻¹,km/mol]": [[428, 43], [611, 58], [645, 52], [816, 261], [1043, 56]], "atoms_Å": "Ti 0.000 0.000 0.000; C 1.583 0.786 -1.567; C 2.282 0.001 -0.624; C 2.184 0.632 0.635; C 1.455 1.829 0.459; C 1.086 1.923 -0.893; H 1.470 0.569 -2.618; H 2.782 -0.932 -0.826; H 2.610 0.276 1.560; H 1.166 2.516 1.239; H 0.467 2.695 -1.324; C -0.628 -1.914 1.226; C 0.477 -2.300 0.437; C 0.104 -2.206 -0.916; C -1.235 -1.760 -0.972; C -1.689 -1.596 0.353; H -0.657 -1.874 2.304; H 1.447 -2.592 0.809; H 0.737 -2.412 -1.765; H -1.809 -1.582 -1.869; H -2.653 -1.213 0.645; F -1.349 1.142 0.455"}}, {"species": "F", "name": "fluorine atom", "formula": "F", "smiles": "[F]", "spin": "doublet", "⟨S²⟩_in_ωB97M-V": 0.752}], "run_times": ["search over shapes, conformers and spins, with the learned potential OrbMol-v2, 2 runs (22 to 23 atoms): 236 to 264 s each on 4 vCPUs (AMD EPYC).", "PBE0-D3(BJ) relaxations and vibrations, in the DFT code (23 atoms): 236 s on 16 vCPUs (AMD EPYC).", "single points in four functionals, with PBE0's charges and bond orders, in the DFT code (23 atoms): 121 s on 16 vCPUs (AMD EPYC).", "PBE0-D3(BJ) relaxations and vibrations, in the DFT code (22 atoms): 554 s on 8 vCPUs (AMD EPYC).", "single points in four functionals, with PBE0's charges and bond orders, in the DFT code (22 atoms): 486 s on 8 vCPUs (AMD EPYC).", "PBE0-D3(BJ) relaxations and vibrations, in the DFT code (1 atoms): 4 s on 4 vCPUs (AMD EPYC).", "single points in four functionals, with PBE0's charges and bond orders, in the DFT code (1 atoms): 3 s on 4 vCPUs (AMD EPYC).", "CCSD(T) in a triple-zeta basis, and MP2 in a quadruple-zeta one, in the DFT code, 2 runs (22 to 23 atoms): 37 to 139 s each on one H200.", "CCSD(T) in a triple-zeta basis, and MP2 in a quadruple-zeta one, in the DFT code (1 atoms): 4 s on 4 vCPUs (AMD EPYC).", "PBE0-D3(BJ) single points of the two unrelaxed fragments, in the DFT code (22 atoms): 30 s on 8 vCPUs (AMD EPYC)."]}